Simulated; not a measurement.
{"material": "amorphous Ga₃₀Si₁₁Te₅₉", "nominal_atomic_percent": {"Ga": 30.0, "Si": 11.0, "Te": 59.0}, "how_its_cells_were_made": "A learned potential (a NEP) cooled 6 melts of about 100 atoms (starting temperature 1200 K) at 0.7 K/ps, under 0.3 GPa, and another, PET-MAD, annealed them. VASP, in r²SCAN+rVV10 without spin, then relaxed each glass's atoms and volume at 0 K. The melts were cooled under a load, which was chosen to bring six trial glasses near their measured densities. So fast a quench leaves more disorder than a real glass has, and the composition may really crystallise or unmix.", "cell": "Number 2 of 6. One cell's values scatter about the glass's.", "atoms_in_the_cell": {"Ga": 30, "Si": 11, "Te": 59}, "structure": {"method": "A learned potential's quench, last relaxed in r²SCAN+rVV10 by our DFT code.", "cubic_cell_side_angstrom": 14.947, "positions_angstrom": {"Ga": [[13.12, 4.71, 7.7], [11.31, 11.42, 11.44], [4.34, 13.76, 1.89], [11.74, 11.59, 5.64], [8.14, 5.4, 5.11], [9.68, 4.79, 8.56], [2.02, 13.79, 14.33], [3.75, 13.66, 8.29], [1.5, 8.45, 1.71], [13.79, 11.17, 2.38], [14.7, 1.84, 12.51], [7.54, 12.3, 10.53], [5.66, 10.72, 6.9], [11.71, 0.68, 12.59], [3.02, 1.29, 11.38], [1.52, 5.87, 7.14], [13.89, 7.9, 13.59], [1.11, 2.12, 7.66], [11.03, 3.34, 4.74], [12.53, 7.83, 0.65], [4.05, 10.24, 10.42], [11.72, 7.13, 11.14], [6.62, 3.67, 11.93], [5.93, 4.36, 8.19], [10.02, 13.3, 14.04], [14.81, 3.44, 4.09], [7.99, 13.05, 7.57], [8.42, 11.2, 3.94], [3.54, 2.53, 14.45], [9.75, 4.57, 12.88]], "Si": [[11.97, 4.33, 13.88], [2.33, 10.65, 1.58], [3.03, 9.23, 13.09], [0.51, 13.82, 6.23], [5.58, 8.12, 2.95], [3.89, 10.39, 14.89], [11.47, 11.23, 1.81], [7.41, 3.08, 5.1], [2.88, 4.88, 2.58], [1.64, 2.46, 5.34], [3.49, 3.64, 4.55]], "Te": [[1.85, 3.42, 12.5], [1.07, 14.45, 11.99], [0.45, 11.73, 0.24], [13.58, 5.56, 12.26], [11.57, 6.7, 8.57], [11.2, 2.89, 7.4], [5.54, 13.28, 6.34], [7.84, 10.5, 8.5], [1.69, 12.15, 7.73], [4.14, 8.88, 8.12], [12.76, 10.6, 7.76], [9.21, 0.65, 13.18], [1.6, 7.39, 14.22], [7.59, 4.16, 14.27], [5.79, 8.82, 0.51], [2.24, 0.07, 4.82], [3.27, 11.9, 3.48], [6.77, 14.46, 2.42], [14.15, 0.33, 7.8], [1.5, 8.48, 7.42], [11.19, 12.54, 9.08], [1.66, 10.37, 11.36], [7.03, 2.14, 7.41], [4.08, 5.35, 6.35], [13.73, 12.97, 4.39], [4.53, 12.78, 14.3], [9.55, 7.14, 12.44], [4.41, 4.74, 0.6], [10.66, 5.89, 4.69], [13.08, 9.39, 11.37], [10.61, 9.58, 0.15], [10.66, 13.58, 1.63], [12.88, 1.99, 10.66], [5.2, 8.53, 12.02], [3.46, 1.31, 8.79], [12.86, 1.9, 3.67], [3.12, 7.35, 3.5], [0.47, 4.3, 9.08], [9.51, 13.16, 5.43], [8.54, 14.53, 9.65], [7.69, 6.27, 7.61], [9.0, 3.29, 10.64], [13.06, 2.04, 14.59], [14.07, 8.53, 2.8], [12.54, 13.1, 13.09], [4.84, 4.84, 10.45], [14.31, 5.71, 5.54], [5.27, 1.29, 12.78], [11.7, 5.42, 1.19], [6.79, 9.27, 5.01], [5.48, 2.5, 3.57], [4.88, 12.73, 10.58], [7.28, 11.84, 1.7], [8.84, 11.23, 12.63], [10.73, 9.85, 3.89], [2.43, 0.73, 1.16], [9.12, 1.87, 3.81], [0.55, 4.61, 1.82], [7.3, 6.37, 2.76]]}}, "density": {"method": "The volume that VASP's r²SCAN+rVV10 gave after the learned potential's quench.", "known_error": "It was about 4% under the measured density in 32 chalcogenide glasses and films.", "g_per_cm3": 4.94}, "thermal_conductivity": {"method": "Calculated by the harmonic theory of Allen and Feldman, in r²SCAN+rVV10 without spin, by our plane-wave PAW DFT code. That relaxed the cell's atoms again at its volume, to 0.003 eV/Å, and found its force constants by perturbation theory, at 420 eV and Γ. They were interpolated to 4×4×4 wavevectors, with the long-ranged forces of the Born charges. A mode's diffusivity sums its couplings to the others by the heat flux, and we gave that sum's delta function a Gaussian's standard deviation of 0.37 meV, which is four spacings of the lower half of the modes. The modes have Bose–Einstein statistics, and the structure is frozen at every temperature. Anharmonicity, the long free paths of sound waves, any electrons' heat and a film's interfaces are left out.", "known_error": "It usually reads low, and it failed its check on changes. For about 35 chalcogenide glasses and films at room temperature, it gave a median of about 0.75 of the measured value, and 0.6 to 1.15 for eight in ten. Most bulk selenides read about 0.7, as did Ge₂Sb₂Te₅, the best-measured film, while one laboratory's films and two Te-rich glasses mostly read high. It followed the changes among bulk Ge–Ga–Se glasses, but among like tellurides it did worse than assuming none. Other temperatures are unchecked, and many such glasses soften or crystallise below 600 K.", "at_300_k_w_per_m_k": 0.148, "along_x_y_and_z_at_300_k_w_per_m_k": [0.167, 0.129, 0.147], "by_temperature_w_per_m_k": {"100 K": 0.136, "150 K": 0.143, "200 K": 0.145, "250 K": 0.147, "300 K": 0.148, "400 K": 0.148, "500 K": 0.149, "600 K": 0.149}}, "dielectric_response": {"method": "Perturbation theory in r²SCAN+rVV10 by our DFT code, on one shifted k-point, with the ions' part from the harmonic modes at Γ. One soft mode can dominate that part in a cell.", "known_error": "These weren't checked against measurements, and defect levels in a quenched cell's gap can inflate them. In 99 chalcogenide cells the electronic constant was a median 6% above that of a method in VASP, and the static one 9%. In this cell, the program warned that the k-points may be too few for this response.", "electronic_dielectric_constant": 9.5, "static_dielectric_constant": 12.9, "mean_born_charges_e": {"Ga": 2.21, "Si": 1.34, "Te": -1.37}}, "run_times": ["r²SCAN+rVV10 relaxation, perturbation theory with a field and Allen–Feldman sums in our DFT code (100 atoms): 5,244 s on 16 vCPUs (AMD EPYC)."]}